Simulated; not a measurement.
{"formula": "CsSnI3", "space_group": "Pnma", "property": "relaxed structure and ground state", "method": {"name": "MS2", "program": "VASP 6.6.1", "in_general": "The crystal is relaxed with density functional theory in VASP, a plane-wave PAW code, using MS2, a meta-GGA functional, with spin. DFT starts from a learned potential's guess (PET-MAD or PET-OMat) where that lies near the starting structure, and from the starting structure too where the guess goes far. A few collinear magnetic orders are tried wherever a moment survives, and the relaxation keeps the starting symmetry unless such an order lowers it. All this is at 0 K, for perfectly ordered crystals, without zero-point energy, spin–orbit coupling, a Hubbard U or long-range dispersion forces. VASP gives the energies, forces and stresses, and our own optimiser moves the atoms and the cell, with the stress corrected for the finite cutoff. In our tests, runs on one structure settled in states up to 0.17 eV per atom apart, and volumes were up to 8% too small.", "caveats": ["Spin–orbit coupling, which is left out, may narrow this gap. In our tests on 207 iodides, pooled over methods from PBE and r²SCAN to hybrids and G₀W₀, it took 0.2 eV off the gap in the median, and up to 0.5.", "Two forms have this group. This is the yellow one, and the black perovskite is calculated apart."]}, "values": {"volume_Å3_per_atom": 45.11, "density_g_per_cm3": 4.66, "formation_energy_eV_per_atom": -0.959, "band_gap_eV": 2.19, "least_direct_gap_eV": 2.29, "magnetic_order": "none"}, "structure": {"cell": {"a": 10.594, "b": 4.755, "c": 17.91}, "sites": [["Cs", "4c", 0.0821, 0.25, 0.1704], ["Sn", "4c", 0.343, 0.25, 0.9401], ["I", "4c", 0.208, 0.25, 0.7926], ["I", "4c", 0.3321, 0.25, 0.4992], ["I", "4c", 0.4725, 0.25, 0.1139]], "relaxed_in": "MS2", "starting_structure": "a measured one from the Crystallography Open Database", "before_relaxation": {"space_group": "Pnma", "cell": {"a": 10.349, "b": 4.763, "c": 17.684}, "sites": [["Cs", "4c", 0.0862, 0.25, 0.1696], ["Sn", "4c", 0.343, 0.25, 0.937], ["I", "4c", 0.204, 0.25, 0.7913], ["I", "4c", 0.3334, 0.25, 0.4993], ["I", "4c", 0.4694, 0.25, 0.1182]]}}, "measured": ["Measured at 300 K: a = 10.349 Å, b = 4.763 Å and c = 17.684 Å (Chung et al., Journal of the American Chemical Society, 2012; COD 4117956). The relaxed volume is 3.5% larger. In the measured cell, the relaxed fractional coordinates put every atom within 0.09 Å of its measured place."], "notes_on_the_results": {"notes": ["Relaxed CsSnI₃: space group Pnma, 20 atoms in the primitive cell, 45.11 Å³ per atom, 4.66 g/cm³", "Neighbours: Cs has 9 I at 3.92 to 4.26 Å. Sn has 6 I at 3.00 to 3.40 Å [SnI₆ octahedron, uneven bonds, angles 84 to 96°]. I1 has 1 Sn at 3.00 Å and 4 Cs (2 at 3.92 and 2 at 3.94 Å). I2 has 2 Sn at 3.20 Å (96° apart) and 3 Cs (2 at 3.99 and 1 at 4.03 Å). I3 has 3 Sn (2 at 3.23 and 1 at 3.40 Å) and 2 Cs at 4.03 and 4.26 Å.", "Formation energy: −0.959 eV per atom, from bcc Cs (space group Im-3m), white Sn (space group I4_1/amd; MS2 puts this form 43 meV per atom lower than grey Sn) and solid I₂ (space group Cmce).", "Magnetism: no moments survive from a start with parallel spins.", "Band gap (MS2): 2.19 eV, indirect, from a point near k = (0, 0.2, 0) to the zone-boundary point k = (0.5, 0, 0.5). The least direct gap is 2.29 eV, at a point near k = (0.35, 0, 0). Spin–orbit coupling, which is left out, may narrow this gap. In our tests on 207 iodides, pooled over methods from PBE and r²SCAN to hybrids and G₀W₀, it took 0.2 eV off the gap in the median, and up to 0.5. Here k is in the reciprocal axes of the conventional cell."]}, "run_times": {"this_calculation": ["VASP, MS2 single point (20 atoms, 6 k-points, spin-polarised, light settings): 15 min on 4 vCPUs (AMD EPYC).", "The learned potential PET-OMat, finite-difference Hessian to precondition DFT's relaxation, 2 runs (20 atoms): 12 to 16 s each on 4 vCPUs.", "VASP, MS2 relaxation, 2 runs (20 atoms): 20 min (30 k-points, 4 steps) and 25 min (6 k-points, 10 steps) on 16 vCPUs (AMD EPYC).", "VASP, MS2 single point with band energies (20 atoms, 12 k-points, bands at 64 k-points): 46 min on 16 vCPUs (AMD EPYC).", "Together these used 25 vCPU-hours."]}}